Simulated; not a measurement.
{"formula": "Ti2MoCo", "space_group": "Fm-3m", "property": "magnetic ordering temperature, exchange couplings and magnons", "method": {"name": "r²SCAN linear response, with a classical Monte Carlo", "program": "The DFT code and UppASD 6.0.2"}, "notes": ["The spins are turned slightly, with all the electrons free to relax, and the energy is mapped on E = −Σ J e·e over pairs of unit vectors, so a positive J favours parallel spins.", "The response is on a k-mesh of 1,728 points, with 52 empty bands and a smearing of 0.1 eV.", "The model leaves out anisotropy, which can hold a collinear order against a small gain.", "The Curie–Weiss temperature is much rougher than an ordering temperature, and can have the wrong sign where couplings compete.", "A coupling's neighbours are the number of such pairs that an atom of its first site has, on average.", "The remaining notes are on the crystal's structure and ground state.", "r²SCAN puts the magnetic metals Cr, Fe and Co too low in energy beside many of their compounds, so one that has been made can seem unstable, most of all where that element is among its competing phases."], "caution": "Some of these results are doubtful; see the notes after them.", "structure": {"cell": {"a": 6.098}, "sites": [["Ti", "8c", 0.25, 0.25, 0.25], ["Mo", "4a", 0, 0, 0], ["Co", "4b", 0.5, 0.5, 0.5]], "relaxed_in": "r²SCAN", "starting_structure": "a calculated one from the Open Quantum Materials Database"}, "values": {"curie_temperature_K": null, "mean_field_temperature_K": null, "curie_weiss_temperature_K": -3.5, "model_keeps_the_order": false, "magnon_bandwidth_meV": null, "chief_couplings": [{"pair": "Co–Co", "distance_Å": 4.31, "neighbours": 12, "J_meV": -0.24}, {"pair": "Co–Co", "distance_Å": 6.1, "neighbours": 6, "J_meV": -0.14}, {"pair": "Co–Co", "distance_Å": 7.47, "neighbours": 24, "J_meV": 0.08}, {"pair": "Co–Co", "distance_Å": 8.62, "neighbours": 12, "J_meV": -0.03}, {"pair": "Co–Co", "distance_Å": 9.64, "neighbours": 24, "J_meV": 0.08}, {"pair": "Co–Co", "distance_Å": 12.2, "neighbours": 6, "J_meV": -0.26}]}, "ground_state": {"method": "r²SCAN", "program": "dft", "energy_above_hull_meV_per_atom": 66, "magnetic_order": "ferromagnetic", "kind_of_order_is_decided_in_this_method": false}, "notes_on_the_results": {"notes": ["In this calculation it is a metal.", "All of one atom's couplings add up to: Co −0.90 meV. The model fades them out between 7 and 14 Å, and each sum is of the faded ones, though the chief couplings are given whole. Couplings that aren't listed change these sums markedly.", "Cooled in UppASD, the model ends in a spiral with a period of about 6.5 Å, 1.1 meV per spin below this order. In that state the Co–Co pairs at 4.31 Å that are parallel in this order have a mean cosine of −0.19, and the Co–Co pairs at 7.47 Å that are parallel in this order have a mean cosine of +0.18.", "In a classical Monte Carlo (UppASD) the cooled state orders at 1.9 K, against 5.2 K in mean field. Since that state isn't the collinear order that was calculated, neither of its temperatures is given as a value. Couplings from small turns may not hold so far from the calculated order, so they suggest only that turning some spins would lower it. Moments this small change their size as they turn, which the model leaves out, so the temperatures may be wrong by a factor of two or more.", "The remaining notes are on the crystal's structure and ground state.", "The magnetic order is undecided, since the lowest states are too close to rank with confidence. DFT often gives a metal weak moments that the real one lacks, so this one's may not be real."]}, "run_times": {"this_property": ["r²SCAN single point (4 atoms, 7×7×7 k-mesh, spin-polarised, light settings): 6 s on 4 vCPUs (AMD EPYC).", "r²SCAN single point with exchange couplings (4 atoms, 12×12×12 k-mesh, spin-polarised): 3.9 min on 4 vCPUs (AMD EPYC).", "UppASD, classical Heisenberg Monte Carlo temperature scan with the model's ground state (1 spin and 100 couplings per cell, supercells of some thousands of spins): 27 s on 16 vCPUs (AMD EPYC).", "Together these used 23 vCPU-minutes."]}}